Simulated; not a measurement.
{"material": "amorphous Fe₇₀Hf₂₀W₁₀", "nominal_atomic_percent": {"Fe": 70.0, "Hf": 20.0, "W": 10.0}, "how_its_cells_were_made": "The learned potential PET-OMat-S 1.0 cooled 4 melts of about 100 atoms (starting temperature 1800 to 2300 K) at 14 to 18 K/ps, with its pressure corrected to DFT's, to 45% of their starting temperature, and then to 300 K in a few ps. VASP, in r²SCAN at one k-point, with collinear spin from a ferromagnetic start, then relaxed each glass's atoms and volume at 0 K. So fast a quench leaves more disorder than a real glass has, and the composition may really crystallise or unmix.", "cell": "Number 1 of 4. One cell's values scatter about the glass's.", "atoms_in_the_cell": {"Fe": 70, "Hf": 20, "W": 10}, "structure": {"method": "A learned potential's quench, relaxed in r²SCAN by VASP.", "cubic_cell_side_angstrom": 11.239, "positions_angstrom": {"Fe": [[4.43, 4.54, 4.12], [8.29, 5.49, 1.89], [5.66, 8.59, 3.27], [1.79, 2.68, 9.18], [3.37, 5.34, 0.81], [0.36, 11.19, 7.21], [2.25, 7.79, 5.46], [0.58, 8.65, 7.31], [2.17, 3.15, 0.68], [8.39, 1.87, 6.47], [4.03, 9.31, 5.32], [0.54, 7.86, 2.59], [0.51, 10.24, 9.52], [6.11, 7.26, 8.39], [11.07, 2.82, 11.18], [1.29, 7.86, 9.64], [0.93, 10.81, 2.32], [3.13, 0.87, 1.93], [1.36, 0.78, 11.22], [5.88, 1.75, 6.05], [0.26, 4.54, 1.67], [7.13, 3.62, 1.02], [0.58, 1.98, 2.28], [6.99, 3.53, 7.37], [9.98, 0.29, 3.25], [8.88, 2.65, 8.67], [9.78, 4.89, 3.57], [7.54, 6.7, 4.25], [1.82, 7.18, 0.69], [3.12, 4.45, 8.03], [0.84, 4.36, 7.25], [10.86, 2.2, 6.9], [5.5, 8.58, 10.35], [9.67, 2.42, 4.59], [5.49, 4.94, 8.54], [8.55, 1.42, 10.72], [0.6, 0.97, 4.78], [6.17, 1.45, 11.13], [3.72, 6.67, 9.74], [4.6, 2.37, 8.37], [9.38, 9.73, 11.0], [9.05, 4.19, 10.95], [4.71, 2.13, 4.07], [2.56, 5.1, 5.63], [10.63, 4.02, 9.03], [4.68, 11.12, 6.95], [2.22, 10.42, 6.13], [6.46, 1.53, 2.37], [2.92, 0.39, 4.24], [10.43, 0.39, 0.75], [4.38, 7.02, 4.34], [1.94, 6.58, 7.66], [9.67, 11.23, 5.68], [7.8, 1.02, 4.16], [7.19, 10.47, 10.5], [4.95, 10.91, 9.55], [6.76, 5.79, 6.42], [6.8, 3.36, 9.87], [11.02, 1.33, 9.35], [6.53, 9.58, 8.29], [7.91, 8.2, 9.78], [10.22, 8.32, 9.2], [2.57, 3.02, 3.23], [0.45, 9.22, 0.43], [9.69, 7.24, 3.45], [8.1, 11.1, 1.56], [4.02, 3.97, 10.23], [10.83, 6.34, 8.09], [9.99, 9.37, 2.09], [4.89, 3.95, 6.28]], "Hf": [[10.18, 6.86, 0.34], [7.07, 3.74, 4.26], [2.93, 9.66, 10.98], [4.72, 3.3, 1.64], [8.86, 7.98, 6.72], [2.92, 9.2, 2.98], [2.66, 2.18, 6.34], [8.14, 9.46, 3.96], [9.36, 4.63, 6.28], [3.6, 8.9, 8.04], [9.18, 10.79, 8.47], [9.17, 2.61, 2.01], [0.04, 9.41, 4.67], [5.34, 10.5, 1.25], [8.29, 5.64, 8.86], [7.49, 8.2, 1.28], [2.29, 5.96, 3.11], [6.17, 5.85, 10.97], [1.37, 5.17, 10.13], [0.55, 3.74, 4.6]], "W": [[7.27, 10.79, 6.26], [4.42, 7.59, 1.21], [5.88, 5.94, 2.57], [2.54, 0.27, 8.64], [3.68, 1.44, 10.73], [6.76, 1.08, 8.5], [0.12, 6.53, 5.48], [5.48, 10.92, 4.13], [6.1, 8.43, 5.95], [4.33, 6.44, 6.82]]}}, "density": {"method": "The volume that VASP's r²SCAN gave after the learned potential's quench.", "known_error": "Against 31 measured amorphous metals it was 3% high on average, and its root-mean-square error in a change was 9%.", "g_per_cm3": 10.9}}